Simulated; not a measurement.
{"formula": "C20H12MnN2O4", "space_group": "C2/c", "property": "effective masses", "method": {"name": "r²SCAN+rVV10 without spin–orbit coupling or phonons, as the bare bands' conductivity masses, averaged over each edge's carriers at 300 K", "program": "The DFT code and BoltzTraP2 26.3.1"}, "notes": ["A carrier's mass is the harmonic mean over directions.", "The distance to the next band is the least at one k-point, among the states within 0.1 eV of the edge.", "The moments are held in their order, which a real crystal may have lost at 300 K. Another order, even of nearly the same energy, can halve or double a heavy mass.", "Values are capped at 50 mₑ. A heavier mass is only rough, and the interpolation's noise can make it far too light.", "Coordinates of k are in the reciprocal axes of the conventional cell.", "The remaining notes are on the crystal's structure and ground state.", "Without a U, the gap in r²SCAN+rVV10 of a compound with moments on an open d shell can be several times too narrow.", "r²SCAN+rVV10 can choose the wrong magnetic order, or give one to a crystal that really has none."], "caution": "Some of these results are doubtful; see the notes after them.", "structure": {"cell": {"a": 17.295, "b": 10.152, "c": 9.158, "beta": 96.09}, "sites": [["N", "8f", 0.057, 0.2344, 0.3645], ["H", "8f", 0.0571, 0.3132, 0.8402], ["H", "8f", 0.1335, 0.1393, 0.515], ["H", "8f", 0.1566, 0.4398, 1.0037], ["H", "8f", 0.1833, 0.1549, 0.7709], ["H", "8f", 0.2037, 0.3432, 0.6041], ["H", "8f", 0.1937, 0.2115, 0.2335], ["Mn", "4e", 0, 0.0491, 0.25], ["C", "8f", 0.0317, 0.3515, 0.3076], ["C", "8f", 0.0317, 0.4059, 0.8006], ["C", "8f", 0.0646, 0.4733, 0.3574], ["C", "8f", 0.1084, 0.0996, 1.0057], ["C", "8f", 0.1163, 0.2344, 0.4687], ["C", "8f", 0.129, 0.4691, 0.4646], ["C", "8f", 0.155, 0.3493, 0.5198], ["C", "8f", 0.182, 0.1765, 1.0025], ["C", "8f", 0.2131, 0.1978, 0.8698], ["C", "8f", 0.2195, 0.2288, 0.1323], ["O", "8f", 0.0652, 0.0876, 0.8869], ["O", "8f", 0.0959, 0.0519, 0.1283]], "relaxed_in": "r²SCAN+rVV10", "starting_structure": "a measured one from the Crystallography Open Database"}, "values": {"electron_mass_mₑ": 6.7, "electron_masses_by_direction_mₑ": {"at 21° from the normal to the ab plane": 4.2, "at 5° from [10−1]": 6.6, "along b": 18}, "electron_density_of_states_mass_mₑ": 7.0, "effective_density_of_conduction_states_at_300_K_per_cm3": 4.6e+20, "conduction_bottom_at": "near k = (1, 0.22, 0)", "distance_to_the_next_conduction_band_of_its_spin_eV": 0.05, "hole_mass_mₑ": 15, "hole_masses_by_direction_mₑ": {"along a": 7.2, "along b": 19, "normal to the ab plane": "over 50"}, "hole_density_of_states_mass_mₑ": 8.6, "effective_density_of_valence_states_at_300_K_per_cm3": 6.3e+20, "valence_top_at": "zone-boundary point k = (0, 0, 0.5)", "distance_to_the_next_valence_band_of_its_spin_eV": 0.23}, "ground_state": {"method": "r²SCAN+rVV10", "program": "dft", "energy_above_hull_meV_per_atom": 189, "magnetic_order": "antiferromagnetic"}, "notes_on_the_results": {"notes": ["Holes, whose edge lies at the zone-boundary point k = (0, 0, 0.5): 7.20 mₑ along a, 18.9 along b and 510 normal to the ab plane, with a harmonic mean of 15.5. Their density-of-states mass, with all bands and valleys, is 8.61 mₑ. At the edge's own wavevector, the next band of its spin lies 0.32 eV lower. Among the states within 0.1 eV of the edge, that vertical distance falls to about 0.23 eV.", "The gap of these bands, 1.06 eV, is well under HSE06's, 2.58, so their edges may be other states than the real ones, or have other shapes.", "The remaining notes are on the crystal's structure and ground state.", "Its volume ends 6% smaller than in the measured structure from which it began."], "on_the_method": {"known_error": "We have no test on magnets or on bands as narrow as its electrons' and holes', whose masses depend strongly on the functional, and whose real carriers often hop as small polarons."}}, "run_times": {"this_property": ["r²SCAN+rVV10 single point with band energies, 6 runs (78 atoms, 50 k-points, spin-polarised): from 48 s (bands at 1 k-point) to 10 min (bands at 320 k-points) on 16 vCPUs (AMD EPYC), summing to 27 min.", "BoltzTraP2, band interpolation and Boltzmann transport (78 atoms, 12 bands, 254 irreducible k-points): 5 s on 4 vCPUs (AMD EPYC).", "Together these used 7.3 vCPU-hours."]}}